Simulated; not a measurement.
{"step": "SiH2F* → SiHF* + H*", "face": "Mo(321)", "about": "Part of a network of reactions for the thermal atomic layer deposition of Mo on itself. The slab was cut from the crystal at rev-vdW-DF2's lattice (a = 3.149 Å), and is 8.2 Å thick, with its lowest 45% of atoms held. It has narrow (110) terraces, between close-packed steps. In rev-vdW-DF2's tests of this slab with Cl, CO and an adatom, a finer k-mesh than the energies' moved an energy of adsorption by up to 0.02 eV (0.9%), a wider cell (where the site was the same) by 0.010 eV (0.5%), and more held layers by 0.007 eV (0.4%), where the percentages are of those energies' mean size.", "method": "Plane-wave PAW DFT in our DFT code. rev-vdW-DF2 made the structures and vibrations, from starts that learned potentials proposed, and r²SCAN+rVV10, optB88-vdW and RPBE are single points on those structures. optB88-vdW is close kin to rev-vdW-DF2, so their agreement shows little, and RPBE has no dispersion, so it binds large fragments too weakly. A star marks what is adsorbed. Each fragment is alone in its cell on a clean face, where a film that grows is crowded and rough. Energies are electronic, with no zero-point energy unless they say so. The slab is Mo66, with its lowest 30 atoms held, in a cell of 1.11 nm² by 25 Å, with a dipole correction. Its k-mesh is 2×2 shifted for structures and 3×3 for energies, which are extrapolated from a Gaussian smearing of 0.2 eV. Each energy had a search for lower electronic states. rev-vdW-DF2's also tested for a magnet, and the other methods have spin only where it found one. Wavenumbers are with the slab held still, so by the reduced mass the stretch of a bond to one of its atoms is too low, by up to about half where that atom is much the lighter. Reactants and products are each at their lowest found, and apart, from runs that aren't among those timed here. Atoms count as bonded within 1.22 times the sum of their covalent radii plus 0.1 Å, and hollows of different stacking aren't told apart.", "search": "The learned potential PET-MAD began 18 scans and 40 guesses with the bonds half made, and refined the lowest, which it also tried at 24 other places. Another learned potential climbed from 32 copies of the lowest tops. DFT tried 3 of the lowest paths, and a lower one may exist. Moves between sites and conformers are taken to be faster than the step. One calculator jumped between all these structures, which is the likely cause of any warning on its trajectory's energy.", "known_errors": ["Against 15 barriers of small molecules on Ru, Rh, Ir and NiAl, derived from measurements (three are those of functionals that match molecular beams, one of them RPBE), the mean absolute error was 0.41 eV (46% of the mean size) in rev-vdW-DF2, 0.50 (55%) in r²SCAN+rVV10, 0.35 (39%) in optB88-vdW and 0.16 (18%) in RPBE. On average rev-vdW-DF2 put the 7 from the gas 0.56 eV (77%) too low, the 5 splittings on the surface 0.29 eV (31%) too low and the 3 recombinations 0.28 eV (22%) too high. In rev-vdW-DF2, 29 differences between them of over 0.2 eV (0.87 on average) were 58% off, and 86% had the right sign. So rev-vdW-DF2 missed our pass mark (0.2 eV and 25%, with differences under 50% off and 85% right in sign). RPBE met it. Trends between faces are barely tested. No measured case had a halogen, a precursor or a large ligand, or was on Mo or a silicide.", "A random 162 steps were searched again on PET-MAD alone, about three times as hard and from another seed. In rev-vdW-DF2 its top was over 0.1 eV lower (about 14% of a typical barrier) in 24, and that much higher in 11. Only 10 of the lower ones were converged saddles that lead to the products, and those were at most 0.5 eV lower.", "As a test of the program alone, VASP made r²SCAN+rVV10 single points on the same structures for 1099 steps of smaller fragments without spin. Its barriers differed from our DFT code's by a mean 0.004 eV (0.6% of their mean size), and by at most 0.03."], "outcome": "The top is a saddle that was converged on DFT's forces, with a negative curvature along its mode. DFT relaxations from its two sides gave the structures before and after it. Those could stop at 0.05 eV/Å, so either may be a shelf and no true minimum.", "top_above_the_reactants_eV": {"rev-vdW-DF2": 0.07, "r²SCAN+rVV10": 0.07, "optB88-vdW": 0.09, "RPBE": 0.06, "range": "0.03 eV, of values near zero (0.02 eV without RPBE)"}, "reaction_energy_eV": {"rev-vdW-DF2": -0.36, "r²SCAN+rVV10": -0.39, "optB88-vdW": -0.36, "RPBE": -0.39, "range": "0.03 eV, 8% of their mean size (0.03 eV without RPBE)", "signs": "agree"}, "rates": {"about": "By transition-state theory, at kT/h over the highest in free energy of the top and the two sides, with no tunnelling, diffusion or count of equivalent paths. Where two fragments meet, a constant is per site, and is to be multiplied by both coverages. The adsorbate's atoms vibrate harmonically on a rigid slab, with imaginary modes and those under 50 cm⁻¹ raised to that, which understates the entropy of what is loosely bound.", "°C": [200, 300, 400], "forward": {"rev-vdW-DF2_zero_point_change_to_the_top_eV": -0.07, "rev-vdW-DF2_prefactor_over_the_top_at_300_°C_per_s": "1.2e+13", "log10_rate_constant_per_s": {"rev-vdW-DF2": [12.9, 13.0, 13.1], "r²SCAN+rVV10": [13.0, 13.0, 13.1], "optB88-vdW": [12.8, 12.9, 13.0], "RPBE": [13.0, 13.1, 13.1], "range": [0.2, 0.2, 0.1], "range_without_RPBE": [0.2, 0.1, 0.1]}}, "backward": {"rev-vdW-DF2_zero_point_change_to_the_top_eV": -0.03, "rev-vdW-DF2_prefactor_over_the_top_at_300_°C_per_s": "5.6e+12", "log10_rate_constant_per_s": {"rev-vdW-DF2": [8.5, 9.3, 9.8], "r²SCAN+rVV10": [8.2, 9.0, 9.6], "optB88-vdW": [8.3, 9.1, 9.7], "RPBE": [8.2, 9.0, 9.6], "range": [0.3, 0.3, 0.2], "range_without_RPBE": [0.3, 0.3, 0.2]}}}, "in_rev-vdW-DF2": {"apart": {"SiH2F*": "Si to 6 Mo; H to 1 Mo (×2)", "SiHF*": "Si to 6 Mo; H to 1 Mo", "H*": "H to 2 Mo"}, "along_the_path": {"before": {"eV_against_the_top_on_the_structures_mesh": -0.07, "parting_Si2–H4_Å": 1.69, "bonded": "Si to 6 Mo; H to 1 Mo (×2)"}, "top": {"eV_against_the_top_on_the_structures_mesh": 0.0, "parting_Si2–H4_Å": 2.02, "bonded": "Si to 5 Mo; H to 1 Mo (×2)"}, "after": {"eV_against_the_top_on_the_structures_mesh": -0.45, "parting_Si2–H4_Å": 3.37, "bonded": "Si to 6 Mo; H to 1 Mo; H to 2 Mo"}}, "at_the_top": {"bonds_to_the_slab_Å": {"Si2–Mo(s)": [2.54, 2.55, 2.59, 2.91, 3.13], "H3–Mo(s)": [1.85], "H4–Mo(s)": [1.82]}, "own_bonds_Å": {"F1–Si2": 1.63, "Si2–H3": 1.71}, "bader_charge_e": -0.74, "bader_charges_e": {"F1": -0.88, "Si2": 1.05, "H3": -0.54, "H4": -0.38}, "work_function_eV": {"clean": 4.45, "with_it": 4.79}, "d_band_centre_of_the_bonded_atoms_when_clean_eV": -0.19, "largest_move_of_a_slab_atom_Å": 0.1, "wavenumbers_cm-1": "565i 96 132 186 241 279 442 495 787 1065 1460 1545", "structure_Å": "F1 0.00 0.00 2.30; Si2 0.33 -0.55 0.80; H3 2.01 -0.35 1.03; H4 0.59 -2.48 1.37; Mo(s) -0.71 -0.12 -1.49; Mo(s) 1.32 -2.02 -1.50; Mo(s) 2.26 0.38 -0.65; Mo(s) -2.68 -0.92 0.02; Mo(s) -0.64 -2.79 0.07"}}, "run_times": ["a search for a fragment's poses with the learned potential PET-MAD (70 atoms): 397 s on 16 vCPUs (Intel Xeon).", "a search for a step's saddles with the learned potential PET-MAD (70 atoms): 416 s on 16 vCPUs (AMD EPYC).", "rev-vdW-DF2 search for a saddle and its ends in our DFT code, with the learned potential PET-MAD choosing the steps, 2 runs (70 atoms): 345 to 451 s each on 16 vCPUs (AMD EPYC).", "rev-vdW-DF2 relaxation of a slab in our DFT code (66 atoms): 29 s on 16 vCPUs (AMD EPYC).", "rev-vdW-DF2 single point on a slab in our DFT code, with a search for lower electronic states, 3 runs (66 to 70 atoms): 16 to 333 s each on 16 vCPUs (AMD EPYC).", "r²SCAN+rVV10 single point on a slab in our DFT code, with a search for lower electronic states, 2 runs (66 to 70 atoms): 117 to 149 s each on 16 vCPUs (AMD EPYC).", "optB88-vdW single point on a slab in our DFT code, with a search for lower electronic states, 2 runs (66 to 70 atoms): 36 to 61 s each on 16 vCPUs (AMD EPYC).", "RPBE single point on a slab in our DFT code, with a search for lower electronic states, 2 runs (66 to 70 atoms): 34 to 64 s each on 16 vCPUs (AMD EPYC, Intel Xeon).", "searches for saddles and their ends with a learned potential, and not DFT (70 atoms): 44 s on one shared H100.", "rev-vdW-DF2 force constants of an adsorbate by finite differences in our DFT code (70 atoms): 1,376 s on 16 vCPUs (Intel Xeon)."]}